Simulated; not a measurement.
{"fragment": "CCCCC", "formula": "C5", "face": "NbSi₂(10-12)", "about": "Part of a survey of atoms and small clusters of C, B, Si and P, some with N or O, which a precursor or co-reactant might leave in the thermal atomic layer deposition of NbSi2 on itself. The slab was cut from the crystal at rev-vdW-DF2's lattice (a = 4.810, c = 6.607 Å), and is 7.6 Å thick, with its lowest 52% of atoms held and Si outermost. In rev-vdW-DF2 it had the lowest surface energy, by only 1 to 3%, of 24 endings of 6 low-index faces that aren't polar, each in its smallest cell, at chemical potentials midway between those of the film's equilibria with its two neighbouring solids. In rev-vdW-DF2's tests of this slab with Cl, CO and an adatom, a finer k-mesh than the energies' moved an energy of adsorption by up to 0.006 eV (0.5%), a wider cell (where the site was the same) by 0.01 eV (1.0%), and more held layers by 0.03 eV (2.5%), where the percentages are of those energies' mean size.", "method": "Plane-wave PAW DFT. rev-vdW-DF2 made the structures and vibrations, from starts that learned potentials proposed, and r²SCAN+rVV10, optB88-vdW and RPBE are single points on those structures. optB88-vdW is close kin to rev-vdW-DF2, so their agreement shows little, and RPBE has no dispersion, so it binds large fragments too weakly. A star marks what is adsorbed. Each fragment is alone in its cell on a clean face, where a film that grows is crowded and rough. Energies are electronic, with no zero-point energy unless they say so. The slab is Nb27Si60, with its lowest 45 atoms held, in a cell of 1.53 nm² by 22.5 Å, with a dipole correction. Its k-mesh is 2×2 shifted for structures and 3×3 shifted for energies, which are extrapolated from a Gaussian smearing of 0.2 eV. Each energy had a search for lower electronic states. rev-vdW-DF2's also tested for a magnet, and the other methods have spin only where it found one. Free molecules and solids were relaxed in rev-vdW-DF2 too, in cells and meshes of their own, and each method has one cutoff for them and the slab. Atoms count as bonded within 1.22 times the sum of their covalent radii plus 0.1 Å, and hollows of different stacking aren't told apart. Wavenumbers are with the slab held still, so by the reduced mass the stretch of a bond to one of its atoms is too low, by up to about half where that atom is much the lighter.", "search": "The learned potential PET-MAD relaxed 112 starts, which were made by docking it at random sites. It then tried 96 changes to the lowest. Another learned potential relaxed 144 more starts. DFT relaxed 5 of the proposed structures.", "known_errors": ["Against 9 binding energies of H, O and small molecules on Ru, Rh and Ir, derived from measurements, the mean absolute error was 0.33 eV (29% of the mean size) in rev-vdW-DF2, 0.49 (43%) in r²SCAN+rVV10, 0.33 (29%) in optB88-vdW and 0.29 (25%) in RPBE. In rev-vdW-DF2, all of them were too strong. RPBE's error is mostly that of NH₃ and two alkanes, which it binds too weakly or not at all. In rev-vdW-DF2, 7 differences between them of over 0.2 eV (0.61 on average) were 25% off, and 100% had the right sign. So rev-vdW-DF2 missed our pass mark (0.2 eV and 25%, with differences under 50% off and 85% right in sign). Trends between faces are barely tested. No measured case had a halogen, a precursor or a large ligand, or was on Mo or a compound.", "No measured case had B, Si, P, a bare cluster or a C–C scission, and the error in an energy of formation grows with each atom.", "A random 75 early fragments were searched again, about three times as hard and from another seed. In rev-vdW-DF2 that found a state over 0.1 eV lower (3% of a mean formation energy) in 6 of them, by at most 0.8 eV. The larger ones among them had had about 50 to 65 starts on PET-MAD, where later ones have 112."], "formation_energy_eV": {"reaction": "5 CH4(g) → CCCCC* + 10 H2(g)", "rev-vdW-DF2": 7.75, "r²SCAN+rVV10": 8.78, "optB88-vdW": 7.73, "RPBE": 9.35, "range": "1.62 eV, 19% of their mean size (1.05 eV without RPBE)", "signs": "agree"}, "formation_energy_per_atom_eV": {"rev-vdW-DF2": 1.55, "r²SCAN+rVV10": 1.76, "optB88-vdW": 1.55, "RPBE": 1.87}, "in_rev-vdW-DF2": {"bonded": "C to 1 Nb and 2 Si (×2); C to 1 Nb and 1 Si; C to 2 Nb; C to 1 Nb", "bonds_to_the_slab_Å": {"C1–Si(s)": [1.89, 1.89], "C1–Nb(s)": [2.35], "C2–Si(s)": [1.87], "C2–Nb(s)": [2.33], "C3–Nb(s)": [2.45, 2.48], "C4–Nb(s)": [2.31], "C5–Si(s)": [1.87, 2.05], "C5–Nb(s)": [2.33]}, "own_bonds_Å": {"C1–C2": 1.43, "C2–C3": 1.43, "C3–C4": 1.31, "C4–C5": 1.35}, "bader_charge_e": -3.98, "bader_charges_e": {"C1": -1.49, "C2": -0.71, "C3": -0.35, "C4": -0.3, "C5": -1.14}, "work_function_eV": {"clean": 4.98, "with_it": 4.86}, "d_band_centre_of_the_bonded_atoms_when_clean_eV": 0.6, "largest_move_of_a_slab_atom_Å": 0.54, "wavenumbers_cm-1": "219 293 298 355 433 454 518 540 591 612 710 852 1188 1332 1754", "poses_and_their_eV_above_it_on_the_structures_mesh": [["C to 1 Nb and 2 Si (×2); C to 1 Nb and 1 Si; C to 2 Nb; C to 1 Nb", 0.0], ["C to 2 Nb and 1 Si; C to 1 Nb and 1 Si (×2); C to 1 Nb; C to 1 Nb and 2 Si", 0.0], ["C to 1 Nb and 2 Si; C to 1 Nb and 1 Si (×2); C to 2 Nb; C to 2 Nb and 2 Si", 0.08], ["C to 1 Nb and 2 Si; C to 2 Nb and 1 Si (×2); C to 1 Nb and 1 Si (×2)", 0.11]], "structure_Å": "C1 0.00 0.00 0.35; C2 1.24 -0.69 0.53; C3 2.54 -0.10 0.52; C4 3.77 0.04 0.93; C5 5.09 0.24 0.70; Nb(s) 1.32 0.29 -1.57; Si(s) -1.40 -0.87 -0.57; Si(s) -0.23 1.87 0.16; Si(s) 1.76 -2.26 -0.32; Nb(s) 4.21 -0.92 -1.13; Si(s) 5.36 1.78 -0.33; Si(s) 6.47 -1.19 0.19"}, "run_times": ["a search for a fragment's poses with the learned potential PET-MAD (92 atoms): 685 s on 16 vCPUs (AMD EPYC).", "relaxations with a learned potential, and not DFT (92 atoms): 23 s on one shared H100.", "rev-vdW-DF2 relaxation of a slab, 6 runs (87 to 92 atoms): 33 to 268 s each on 16 vCPUs (AMD EPYC, Intel Xeon).", "rev-vdW-DF2 single point on a slab, with a search for lower electronic states, 4 runs (87 to 92 atoms): 16 to 407 s each on 16 vCPUs (AMD EPYC, Intel Xeon).", "r²SCAN+rVV10 single point on a slab, with a search for lower electronic states, 2 runs (87 to 92 atoms): 126 to 328 s each on 16 vCPUs (AMD EPYC, Intel Xeon).", "optB88-vdW single point on a slab, with a search for lower electronic states, 2 runs (87 to 92 atoms): 36 to 50 s each on 16 vCPUs (AMD EPYC).", "RPBE single point on a slab, with a search for lower electronic states, 2 runs (87 to 92 atoms): 31 to 35 s each on 16 vCPUs (AMD EPYC).", "rev-vdW-DF2 force constants of an adsorbate by finite differences in the DFT code (92 atoms): 487 s on 16 vCPUs (AMD EPYC)."]}